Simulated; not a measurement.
{"formula": "Pd7ZnSb2Te2", "space_group": "I4/mmm", "property": "relaxed structure and formation energy", "method": {"name": "r²SCAN", "program": "dft", "known_error": "On compounds other than oxides and halides in our tests, it missed measured formation enthalpies by 0.06 eV per atom and volumes by 1.6% on average. Its competing phases and elements may have used any of our builds. Put on one zero, their energies agreed within 0.13 meV per atom in nine of ten, but about one magnetic run in fifty ended in another state."}, "notes": ["A learned potential took the relaxation's first steps, and DFT finished it. No distortion of lower symmetry was looked for, except any that an order of spins or orbitals brings, so the crystal may be unstable against one.", "The values with spin–orbit coupling rest on a further run, with no atom moved. All the others leave it out.", "The hull is built from a list of measured and predicted phases of these elements, in the same method. Most of those were relaxed by a learned potential and then loosely by DFT, which in a few left the potential's cell as it was.", "In our tests the cohesive energies of 22 transition metals missed by 0.4 eV per atom on average, and a compound carries its elements' errors in proportion.", "The states at the Fermi level are averaged over about 0.1 eV.", "A label such as Pd1 counts that element's sites, in the structure's order.", "Our list of phases has no other structure of this formula, so none was compared."], "values": {"formation_energy_eV_per_atom": -0.364, "energy_above_hull_meV_per_atom": 95, "cohesive_energy_eV_per_atom": 3.68, "band_gap_eV": 0.0, "states_at_fermi_level_per_eV_per_atom": 0.37, "unenhanced_sommerfeld_coefficient_mJ_per_K2_per_mol_of_atoms": 0.87, "density_g_per_cm3": 9.04, "volume_Å3_per_atom": 20.03, "magnetic_order": "none", "formation_energy_with_spin_orbit_eV_per_atom": -0.358, "band_gap_with_spin_orbit_eV": 0.0, "states_at_fermi_level_with_spin_orbit_per_eV_per_atom": 0.38, "dimensions_of_bonding": 3, "is_polar": false, "nearest_neighbours_Å": {"Pd–Sb": 2.61, "Pd–Te": 2.7, "Pd–Pd": 2.75, "Pd–Zn": 2.75}, "neighbours": {"Pd1": "8 Pd at 2.75 Å and 4 Zn at 2.80 Å [cuboctahedron]", "Pd2": "1 Sb at 2.61 Å and 5 Te (1 at 2.70 and 4 at 2.81 Å)", "Pd3": "2 Sb at 2.61 Å, 6 Pd (2 at 2.75 and 4 at 2.80 Å) and 2 Zn at 2.75 Å", "Zn": "12 Pd (8 at 2.75 and 4 at 2.80 Å) [cuboctahedron]", "Sb": "5 Pd at 2.61 Å", "Te": "5 Pd (1 at 2.70 and 4 at 2.81 Å) [TePd₅ square pyramid]"}, "shortest_distances_of_other_pairs_Å": {"Zn–Zn": 3.97, "Sb–Sb": 3.97}, "lowest_mixture_of_other_formulas": [{"formula": "Pd8Sb3", "space_group": "R-3c", "share_of_atoms": 0.611, "formation_energy_eV_per_atom": -0.45, "structure_is_from": "the Materials Project"}, {"formula": "Pd3Te2", "space_group": "R32", "share_of_atoms": 0.222, "formation_energy_eV_per_atom": -0.398, "structure_is_from": "OQMD"}, {"formula": "ZnTe", "space_group": "F-43m", "share_of_atoms": 0.156, "formation_energy_eV_per_atom": -0.568, "structure_is_from": "the Materials Project"}, {"formula": "PdZn", "space_group": "P4/mmm", "share_of_atoms": 0.011, "formation_energy_eV_per_atom": -0.596, "structure_is_from": "the Materials Project"}], "energy_above_that_mixture_meV_per_atom": 95}, "structure": {"cell": {"a": 3.966, "c": 30.572}, "sites": [["Pd", "2a", 0, 0, 0], ["Pd", "4e", 0, 0, 0.203], ["Pd", "8g", 0, 0.5, 0.0621], ["Zn", "2b", 0, 0, 0.5], ["Sb", "4e", 0, 0, 0.1176], ["Te", "4e", 0, 0, 0.2914]], "relaxed_in": "r²SCAN", "before_relaxation": {"source": "a calculated one from the Alexandria database", "space_group": "I4/mmm", "cell": {"a": 3.983, "c": 31.001}, "sites": [["Pd", "2a", 0, 0, 0], ["Pd", "4e", 0, 0, 0.2029], ["Pd", "8g", 0, 0.5, 0.0628], ["Zn", "2b", 0, 0, 0.5], ["Sb", "4e", 0, 0, 0.1181], ["Te", "4e", 0, 0, 0.2906]]}}, "notes_on_the_results": {"notes": ["Through its 5 Te, Pd2 shares edges with 8 Pd, and corners with 4 Pd (Pd–Te–Pd 173°). That count leaves out Zn and Sb.", "The formation energy is relative to fcc Pd (ferromagnetic in r²SCAN, unlike the real metal; the moments lower that metal by about 10 meV per Pd atom), hcp Zn, rhombohedral Sb and trigonal Te.", "No lower state came from starting with parallel spins."]}, "run_times": {"relaxation_and_ground_state": ["The learned potential PET-MAD, first guess at the structure, which DFT may not use (12 atoms): 14 s on 4 vCPUs (AMD EPYC).", "r²SCAN single point, 5 runs (12 atoms): from 16 s (49 k-points, spin-polarised) to 32 s (243 k-points, spin-polarised, light settings) on 4 vCPUs (Intel Xeon), summing to 2.1 min.", "r²SCAN relaxation (12 atoms, 200 k-points, 5 steps): 12 s on 16 vCPUs (Intel Xeon).", "r²SCAN single point with band energies (12 atoms, 200 k-points, bands at 119 k-points): 16 s on 16 vCPUs (Intel Xeon).", "r²SCAN single point with density of states (12 atoms, 81 k-points, 648-point k-mesh for the density of states): 31 s on 4 vCPUs (Intel Xeon).", "r²SCAN+SOC single point with density of states (12 atoms, 81 k-points, 648-point k-mesh for the density of states): 46 s on 16 vCPUs (Intel Xeon).", "Together these used 31 vCPU-minutes."]}}